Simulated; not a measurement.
{"formula": "MgCdTeSe", "space_group": "R3m", "property": "surface energy and band edges", "of": {"face": "(1 1 -2 3)", "terminations": ["Cd, with Te at 0.32 Å beneath it as cut", "Se, with Mg at 0.20 Å beneath it as cut"]}, "method": {"name": "r²SCAN+rVV10 on a slab", "program": "dft"}, "notes": ["The cut breaks 3.5 Cd–Te (2.78 Å), 3.5 Mg–Se (2.63 Å) and 1.7 Cd–Se (2.65 Å) bonds per nm², for the two new faces together.", "The slab's two sides differ, so its energy and stress are their means, and any pair of numbers is in the order of the terminations.", "The slab is bare and stoichiometric. A learned potential (PET-OMat) chose its cut.", "The values leave out spin–orbit coupling.", "The remaining notes are on the crystal's structure and ground state.", "The gap in r²SCAN+rVV10 is typically 20 to 30% too narrow, by our tests.", "With spin–orbit coupling a gap in r²SCAN+rVV10 is usually too narrow, so it needn't be nearer the real one than the gap without."], "caution": "Some of these results are doubtful; see the notes after them.", "values": {"mean_surface_energy_J_per_m2": null, "ionisation_energy_eV": null, "electron_affinity_eV": null}, "structure": {"cell": {"a": 4.409, "c": 21.656}, "sites": [["Mg", "3a", 0, 0, 0], ["Cd", "3a", 0, 0, 0.4864], ["Te", "3a", 0, 0, 0.8709], ["Se", "3a", 0, 0, 0.364]], "relaxed_in": "r²SCAN+rVV10", "starting_structure": "a calculated one from the Alexandria database", "slab": {"atoms": 40, "thickness_A": 21.1, "surface_cell": {"a": 7.64, "b": 7.65, "gamma": 99.6}}}, "ground_state": {"method": "r²SCAN+rVV10", "program": "dft", "energy_above_hull_meV_per_atom": 72, "magnetic_order": "none"}, "notes_on_the_results": {"notes": ["As cut, the slab has an electric field inside, from a polar cut or from charge that passes between its sides, and it wasn't relaxed. Another termination of this face needn't have one. Such a field tilts a slab's levels, and makes its energy depend on its thickness. So its figures are unreliable, and none is given as a value."], "on_the_method": {"known_error": "None applies, since it gives no value."}}, "run_times": {"this_property": ["The learned potential PET-OMat, first guess at the structure, which DFT may not use (4 atoms): 12 s on 4 vCPUs (AMD EPYC).", "The learned potential PET-OMat, screening and relaxations of candidate slabs, 5 runs (at most 128 atoms): from 51 s (1 face) to 2.8 min (12 faces) on 16 vCPUs, summing to 6.8 min.", "r²SCAN+rVV10 relaxation in a fixed cell (28 atoms, 9 k-points, cell with vacuum, 4 steps): 81 s on 4 vCPUs (Intel Xeon 6975P-C).", "r²SCAN+rVV10 single point, 3 runs: from 7 s (4 atoms, 110 k-points) to 49 s (28 atoms, 9 k-points, cell with vacuum) on 4 vCPUs, summing to 73 s.", "r²SCAN+rVV10 relaxation in a fixed cell, 3 runs (cell with vacuum): from 24 s (20 atoms, 8 k-points, 5 steps) to 44 s (28 atoms, 8 k-points, 6 steps) on 16 vCPUs (AMD EPYC), summing to 1.9 min.", "r²SCAN+rVV10 single point, 13 runs (cell with vacuum): from 15 s (20 atoms, 15 k-points) to 3.1 min (40 atoms, 64 k-points) on 16 vCPUs (AMD EPYC), summing to 14 min.", "r²SCAN+rVV10 single point, 7 runs: from 11 s (4 atoms, 120 k-points) to 2.1 min (4 atoms, 1,984 k-points) on 4 vCPUs (AMD EPYC), summing to 5.9 min.", "r²SCAN+rVV10 single point with band energies, 2 runs (cell with vacuum): 59 s (28 atoms, 15 k-points, bands at 26 k-points) and 76 s (40 atoms, 9 k-points, bands at 20 k-points) on 16 vCPUs (AMD EPYC).", "r²SCAN+rVV10 single point with band energies, 2 runs (4 atoms, bands at 1 k-point): 7 s (64 k-points) and 8 s (108 k-points) on 4 vCPUs (AMD EPYC).", "HSE06 single point, 3 runs: from 9 s (4 atoms, 108 k-points) to 53 s (28 atoms, 4 k-points, cell with vacuum) on 16 vCPUs (AMD EPYC), summing to 1.9 min.", "Together these used 7.8 vCPU-hours.", "These runs were for 7 cuts of its faces together."]}}